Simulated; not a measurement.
{"formula": "CuNb3O8", "space_group": "P2_1/c", "property": "point defect", "of": {"defect": "Ti on Nb's site", "site": ["Nb", "4e", 0.4911, 0.2378, 0.3324]}, "method": {"name": "HSE06 supercell at one k-point, with the atoms held where r²SCAN left them after a search in PBEsol, and corrected for its size", "program": "VASP 6.6.1, with our DFT code for the band gap and the permittivities, and pydefect 0.10.1 for the correction"}, "notes": ["The remaining notes are on the crystal's structure and ground state.", "r²SCAN binds monovalent Cu in oxides too weakly against divalent Cu and the metal, by about 0.1 eV for each Cu atom in our test against measurement. So it makes Cu₂O unstable against CuO and Cu, though the real one is stable.", "r²SCAN puts Cu's and Ag's filled d levels too high, so such a compound's gap is typically 0.8 to 1.5 eV too narrow, and can close."], "caution": "Some of these results are doubtful; see the notes after them.", "values": {"stable_charges": null, "transition_levels": null}, "structure": {"cell": {"a": 7.523, "b": 5.047, "c": 15.314, "beta": 107.35}, "sites": [["Cu", "4e", 0.2409, 0.244, 0.0801], ["Nb", "4e", 0.0164, 0.7448, 0.1645], ["Nb", "4e", 0.2478, 0.7494, 0.4242], ["Nb", "4e", 0.4911, 0.2378, 0.3324], ["O", "4e", 0.0032, 0.0692, 0.0987], ["O", "4e", 0.0849, 0.581, 0.7844], ["O", "4e", 0.1475, 0.0734, 0.4527], ["O", "4e", 0.2349, 0.6025, 0.1549], ["O", "4e", 0.2782, 0.0781, 0.8452], ["O", "4e", 0.3507, 0.6028, 0.5387], ["O", "4e", 0.416, 0.0724, 0.2182], ["O", "4e", 0.4585, 0.5737, 0.8995]], "relaxed_in": "r²SCAN", "starting_structure": "a calculated one from the Materials Project"}, "ground_state": {"method": "r²SCAN", "program": "our DFT code", "energy_above_hull_meV_per_atom": 18, "magnetic_order": "none"}, "notes_on_the_results": {"notes": ["Charges from +1 to −1 were calculated, in a supercell of 96 atoms whose images lie 9.1 Å apart. There, at one mean-value k-point, away from Γ, VASP relaxed ten defect structures with PBEsol, and then, with r²SCAN, the best at each charge that the defect held. A relaxation stops, often at its first step in the second functional, once it is predicted to gain under 4 meV more in the first or 8 meV in the second, and that gain is counted. One that runs out of steps may have up to 50 meV left. The size correction (after Kumagai and Oba) uses a static permittivity of 28 to 54 by axis. Of three sites it is on the one that is lowest at a charge of −1, by 0.01 and 0.09 eV in PBEsol. Its other charges were started only there, and on another site its levels may differ.", "VASP then ran HSE06 on two of the defect's structures and on the perfect cell, with the atoms held. Those are the states that were stable in r²SCAN or might become so, with any other spin that lay lowest in PBEsol but that neither of the two could hold, and the hybrid hasn't tested any other charge. The valence-band top is the perfect cell's highest level, moved by r²SCAN's step from its k-point to the true top, and the gap of 1.8 eV is HSE06's by our DFT code.", "Its levels in HSE06 aren't settled, since not every run finished soundly.", "Counting from the valence-band top, the study from r²SCAN's energies, in the same gap, has (0/−1) at 0.24 eV. That study's energy at a charge of 0 isn't plain r²SCAN's, whose self-interaction tends to spread a carrier. The trapped hole's energy is taken from its orbital, as calculated in the same structure without that carrier. Not all of that study's levels are settled.", "These further numbers aren't settled. HSE06 has only a state at a charge of −1, and so no level."], "on_the_method": {"known_error": "Only two deep acceptors' levels were checked, which were 0.06 and 0.13 eV deeper than measured."}}, "run_times": {"this_property": ["Our DFT code, r²SCAN single point (48 atoms, 18 k-points): 26 s on 4 vCPUs (AMD EPYC).", "Our DFT code, HSE06 single point with band energies (48 atoms, 32 k-points, bands at 2 k-points): 9.2 min on 32 vCPUs (AMD EPYC).", "Our DFT code, r²SCAN single point with band energies (48 atoms, 36 k-points, bands at 4 k-points): 18 s on 16 vCPUs (AMD EPYC).", "Our DFT code, r²SCAN DFPT Γ-point phonons, permittivity and Born charges with their ground state (48 atoms, 48 k-points, further k-points of its own for the field's response): 11 min on 16 vCPUs (AMD EPYC).", "pydefect, finite-size charge corrections, 17 runs: 2 to 5 s each on 4 vCPUs, summing to 40 s.", "Its runs, timed or not, include those on the perfect crystal, and the semilocal search for the defect's structures."]}}